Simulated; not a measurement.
{"formula": "ZrNi4Al2", "space_group": "P2_1/m", "property": "relaxed structure and formation energy", "method": {"name": "r²SCAN", "program": "dft", "known_error": "On alloys and other crystals with few anions or none in our tests, it missed measured formation enthalpies by 0.05 eV per atom and volumes by 1.5% on average. Its competing phases and elements may have used any of our builds. Put on one zero, their energies agreed within 0.13 meV per atom in nine of ten, but about one magnetic run in fifty ended in another state."}, "notes": ["A learned potential took the relaxation's first steps, and DFT finished it. No distortion of lower symmetry was looked for, except any that an order of spins or orbitals brings, so the crystal may be unstable against one.", "The hull is built from a list of measured and predicted phases of these elements, in the same method. Most of those were relaxed by a learned potential and then loosely by DFT, which in a few left the potential's cell as it was.", "In our tests the cohesive energies of 22 transition metals missed by 0.4 eV per atom on average, and a compound carries its elements' errors in proportion.", "The states at the Fermi level are averaged over about 0.1 eV.", "A label such as Ni1 counts that element's sites, in the structure's order.", "The formation energy is relative to ω-Zr (lower in r²SCAN than its usual form), ferromagnetic fcc Ni and fcc Al.", "Our list of phases has no other structure of this formula, so none was compared."], "values": {"formation_energy_eV_per_atom": -0.513, "energy_above_hull_meV_per_atom": 91, "cohesive_energy_eV_per_atom": 5.01, "band_gap_eV": 0.0, "states_at_fermi_level_per_eV_per_atom": 0.51, "unenhanced_sommerfeld_coefficient_mJ_per_K2_per_mol_of_atoms": 1.21, "density_g_per_cm3": 6.86, "volume_Å3_per_atom": 13.14, "magnetic_order": "none", "dimensions_of_bonding": 3, "is_polar": false, "nearest_neighbours_Å": {"Ni–Ni": 2.29, "Ni–Al": 2.34, "Zr–Ni": 2.6}, "neighbours": {"Zr": "9 Ni at 2.60 to 2.87 Å and 4 Al (3 at 3.06 and 1 at 3.17 Å)", "Ni1": "4 Ni (1 at 2.29, 2 at 2.84 and 1 at 2.89 Å), 4 Al (1 at 2.37, 1 at 2.49 and 2 at 2.57 Å) and 2 Zr at 2.60 Å", "Ni2": "4 Al (1 at 2.39, 1 at 2.42 and 2 at 2.43 Å), 7 Ni at 2.55 to 2.88 Å and 2 Zr at 2.61 and 2.66 Å", "Ni3": "5 Ni (4 at 2.29 to 2.55 and 1 at 2.89 Å), 4 Al (1 at 2.34, 2 at 2.57 and 1 at 2.85 Å) and 2 Zr at 2.61 Å", "Ni4": "6 Ni at 2.44 to 2.88 Å, 4 Al (2 at 2.47, 1 at 2.57 and 1 at 2.58 Å) and 3 Zr (1 at 2.77 and 2 at 2.87 Å)", "Al1": "9 Ni at 2.42 to 2.85 Å, 2 Al at 2.98 Å and 2 Zr at 3.06 Å", "Al2": "7 Ni at 2.34 to 2.57 Å, 2 Al at 3.05 Å and 2 Zr at 3.06 and 3.17 Å"}, "lowest_mixture_of_other_formulas": [{"formula": "Zr6Ni16Al7", "space_group": "Fm-3m", "share_of_atoms": 0.46, "formation_energy_eV_per_atom": -0.616, "structure_is_from": "Alexandria"}, {"formula": "NiAl", "space_group": "Pm-3m", "share_of_atoms": 0.349, "formation_energy_eV_per_atom": -0.676, "structure_is_from": "the Materials Project"}, {"formula": "ZrNi3", "space_group": "P6_3/mmc", "share_of_atoms": 0.191, "formation_energy_eV_per_atom": -0.441, "structure_is_from": "the Materials Project"}], "energy_above_that_mixture_meV_per_atom": 91}, "structure": {"cell": {"a": 5.125, "b": 4.076, "c": 9.114, "beta": 104.9}, "sites": [["Zr", "2e", 0.1076, 0.25, 0.2531], ["Ni", "2e", 0.1049, 0.25, 0.6431], ["Ni", "2e", 0.5703, 0.25, 0.1835], ["Ni", "2e", 0.5659, 0.25, 0.6855], ["Ni", "2e", 0.8124, 0.25, 0.9524], ["Al", "2e", 0.2978, 0.25, 0.9235], ["Al", "2e", 0.6868, 0.25, 0.455]], "relaxed_in": "r²SCAN", "before_relaxation": {"source": "a calculated one from the Alexandria database", "space_group": "P2_1/m", "cell": {"a": 5.196, "b": 4.124, "c": 8.994, "beta": 102.97}, "sites": [["Zr", "2e", 0.0985, 0.25, 0.2613], ["Ni", "2e", 0.0906, 0.25, 0.6082], ["Ni", "2e", 0.5472, 0.25, 0.1702], ["Ni", "2e", 0.5605, 0.25, 0.6906], ["Ni", "2e", 0.8156, 0.25, 0.954], ["Al", "2e", 0.2819, 0.25, 0.9098], ["Al", "2e", 0.6608, 0.25, 0.4475]]}}, "notes_on_the_results": {"notes": ["No lower state came from starting with parallel or opposed spins."]}, "run_times": {"relaxation_and_ground_state": ["The learned potential PET-OMat, first guess at the structure, which DFT may not use (14 atoms): 7 s on 4 vCPUs (AMD EPYC).", "r²SCAN single point, 2 runs (14 atoms): 23 s (180 k-points, light settings) and 37 s (48 k-points, spin-polarised) on 4 vCPUs (Intel Xeon).", "r²SCAN single point, 10 runs (14 atoms): from 9 s (480 k-points) to 41 s (180 k-points, spin-polarised, light settings) on 16 vCPUs, summing to 2.6 min.", "r²SCAN relaxation (14 atoms, 216 k-points, 9 steps): 30 s on 16 vCPUs (Intel Xeon).", "r²SCAN single point with band energies (14 atoms, 240 k-points, bands at 326 k-points): 12 s on 16 vCPUs (AMD EPYC).", "Together these used 57 vCPU-minutes."]}}